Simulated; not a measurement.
{"formula": "Tl5CoCl8", "space_group": "I-4m2", "property": "magnetic ground state among collinear orders", "method": {"name": "r²SCAN+U+rVV10 (U = 2.3 eV on Co)", "program": "dft", "known_error": "On oxides and halides with a U in our tests, it told rightly whether a magnet has a net moment or is an antiferromagnet in 158 of 184, missed measured ordered moments by 0.3 μB on average, and gave an order to 10 of 11 that really have none. Its competing phases and elements may have used any of our builds. Put on one zero, their energies agreed within 0.13 meV per atom in nine of ten, but about one magnetic run in fifty ended in another state."}, "notes": ["The moments are spins alone, and a site's is that within a sphere whose radius is about 0.4 of its atom's shortest bond.", "A label such as Cl2 counts that element's sites, in the structure's order.", "The values with spin–orbit coupling rest on a further run, with no atom moved and the spins started along c. All the others leave it out.", "In our tests on five chlorides and bromides, the gap in r²SCAN with a U was up to 1.5 eV too narrow.", "With a U, an order of the d orbitals can distort a crystal far more than it really does."], "caution": "Some of these results are doubtful; see the notes after them.", "structure": {"cell": {"a": 8.704, "c": 12.528}, "sites": [["Tl", "2a", 0, 0, 0], ["Tl", "8i", 0.2415, 0, 0.3773], ["Co", "2c", 0, 0.5, 0.25], ["Cl", "8i", 0.2802, 0, 0.1423], ["Cl", "8i", 0.3011, 0, 0.644]], "relaxed_in": "r²SCAN+U+rVV10 (U = 2.3 eV on Co)", "starting_structure": "a calculated one from the Alexandria database"}, "values": {"magnetic_order": "antiferromagnetic", "kind_of_order_is_decided_in_this_method": true, "net_moment_μB_per_formula_unit": 0.0, "site_moments_μB": {"Co": [2.82, -2.82], "Cl2": [0.16, -0.16]}, "with_spin_orbit": {"sizes_of_spin_moments_μB": {"Co": 2.82, "Cl": {"from": 0.0, "to": 0.16}}}, "without_it_on_the_same_k_points": {"sizes_of_spin_moments_μB": {"Co": 2.82, "Cl": {"from": 0.0, "to": 0.16}}}, "list_of_orders": [{"order": "the ground state's order (spins opposed in all of the Co–Co pairs at 8.70 Å and half at 8.78 Å)", "energy_meV_per_magnetic_atom": -4.9}, {"order": "spins opposed in none of the Co–Co pairs at 8.70 Å and all at 8.78 Å", "energy_meV_per_magnetic_atom": -4.0}, {"order": "spins opposed in half of the Co–Co pairs at 8.70 Å and half at 8.78 Å", "energy_meV_per_magnetic_atom": -3.4}, {"order": "parallel spins", "energy_meV_per_magnetic_atom": 0}]}, "ground_state": {"method": "r²SCAN+U+rVV10", "program": "dft", "energy_above_hull_meV_per_atom": 152}, "notes_on_the_results": {"notes": ["By their coarse meshes of k-points, the list's energies can be several meV off.", "The crystal's relaxation began in space group F-43m with 14 atoms in the primitive cell, and didn't keep that symmetry.", "Spins are opposed in all of the Co–Co pairs at 8.70 Å and in half at 8.78 Å. The spins form alternating (110) layers, 6.2 Å apart. In the usual cubic axes of the undistorted crystal, they are (100) layers. With its spins parallel, the net moment is 4.00 μB per formula unit, which counts the spin outside the spheres too.", "This is the lowest state found from five collinear starts. The list's distances and energies, per Co, are from rougher runs with fewer k-points, on the structure relaxed from parallel spins. With the full k-points, and relaxed only where that promised a gain, this state lies 4.9 meV per Co below parallel spins. Relaxing this order promised next to no gain, so its structure is the one to which the parallel start relaxed. The list leaves out the state without moments, which lies at +2341.", "The electrons with a U may settle in several states, and this is the lowest that a search found in this cell. The orbitals with a U have less symmetry than the starting structure, and the atoms were free to follow. A run that starts from free atoms' orbitals, with high parallel spins, ends instead in a metal. That lies 17 meV per atom above the lowest state that a search of the orbitals finds, with both on a starting guess that a learned potential had relaxed and DFT hadn't."]}}